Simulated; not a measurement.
{"formula": "RhTe6Cl3", "space_group": "R-3c", "property": "band gap", "method": {"name": "HSE06, without phonons or spin–orbit coupling, but for the values that name the coupling", "program": "dft", "known_error": "In our tests on 13 compounds of Ru, Rh or Os without moments, to which it gave under 2.3 eV, HSE06's gap was always wider than the measured one, by 0.35 eV on average."}, "notes": ["The change that spin–orbit coupling makes to the gap is from HSE06 made self-consistent with it.", "HSE06's band edges weren't searched for again with the coupling, so its gap with that may really be narrower.", "Coordinates of k are in the reciprocal axes of the conventional cell."], "caution": "The crystal's structure or ground state is in some doubt; see the notes after the results.", "values": {"band_gap_eV": 1.69, "gap_type": "indirect", "valence_top_at": "Γ", "conduction_bottom_at": "zone-boundary point k = (0.5, 0.5, 0)", "least_direct_gap_eV": 1.82, "least_direct_gap_at": "Γ", "band_gap_with_spin_orbit_eV": 1.31, "least_direct_gap_with_spin_orbit_eV": 1.36}, "structure": {"cell": {"a": 14.403, "c": 9.692}, "sites": [["Rh", "6a", 0, 0, 0.25], ["Te", "36f", 0.0782, 0.1766, 0.0941], ["Cl", "18e", 0.7318, 0, 0.25]], "relaxed_in": "r²SCAN+rVV10", "starting_structure": "a calculated one from the Materials Project"}, "ground_state": {"method": "r²SCAN+rVV10", "program": "dft", "energy_above_hull_meV_per_atom": 0, "band_gap_eV": 1.29, "band_gap_with_spin_orbit_eV": 0.97, "magnetic_order": "none"}, "notes_on_the_results": {"notes": ["The remaining notes are on the crystal's structure and ground state.", "The ground state's band edges weren't searched for again with spin–orbit coupling, so its gap with that may be too wide."]}, "run_times": {"this_property": ["HSE06 single point with band energies, 2 runs (20 atoms): 15 s (2×2×2 k-mesh, bands at 1 k-point) and 69 s (3×3×3 k-mesh, bands at 4 k-points) on 16 vCPUs (AMD EPYC).", "HSE06+SOC single point with band energies (20 atoms, 2×2×2 k-mesh, bands at 1 k-point): 83 s on 32 vCPUs (AMD EPYC).", "Together these used 67 vCPU-minutes."]}}